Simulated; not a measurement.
{"formula": "Y3Ga5O12", "space_group": "Ia-3d", "property": "point defect", "of": {"defect": "Y on Ga's site", "site": ["Ga", "16a", 0, 0, 0]}, "method": {"name": "HSE06 supercell at one k-point, with the atoms held where r²SCAN left them after a search in PBEsol, and corrected for its size", "program": "VASP 6.6.1, with our DFT code for the band gap and the permittivities, and pydefect 0.10.1 for the correction", "known_error": "This sort of defect wasn't checked systematically, but donors' levels deeper than 0.1 eV were 0.3 eV from measured ones on average, and anion vacancies' 0.5 eV; it binds localised holes less deeply than our study in r²SCAN, by up to 2 eV in the widest gaps."}, "notes": ["An electron that might trap itself beside it wasn't sought.", "The remaining notes are on the crystal's structure and ground state.", "The gap in r²SCAN is typically 20 to 30% too narrow, by our tests."], "caution": "Some of these results are doubtful; see the notes after them.", "structure": {"cell": {"a": 12.282}, "sites": [["Y", "24c", 0.125, 0, 0.25], ["Ga", "16a", 0, 0, 0], ["Ga", "24d", 0.375, 0, 0.25], ["O", "96h", 0.0276, 0.0552, 0.6499]], "relaxed_in": "r²SCAN", "starting_structure": "a measured one from the Crystallography Open Database"}, "values": {"stable_charges": null, "transition_levels": null}, "ground_state": {"method": "r²SCAN", "program": "our DFT code", "energy_above_hull_meV_per_atom": 0, "magnetic_order": "none"}, "notes_on_the_results": {"notes": ["Charges from +2 to −2 were calculated, in a supercell of 80 atoms whose images lie 10.6 Å apart. There, at one mean-value k-point, away from Γ, VASP relaxed 15 defect structures with PBEsol, and then, with r²SCAN, the best at each charge that the defect held. A relaxation stops, often at its first step in the second functional, once it is predicted to gain under 4 meV more in the first or 8 meV in the second, and that gain is counted. One that runs out of steps may have up to 50 meV left. The size correction (after Kumagai and Oba) uses a static permittivity of 12.5. Of two sites it is on the one that is lowest at a charge of 0, by 1.22 eV in PBEsol. Its other charges were started only there, and on another site its levels may differ.", "VASP then ran HSE06 on two of the defect's structures and on the perfect cell, with the atoms held. Those are the states that were stable in r²SCAN or might become so, and the hybrid hasn't tested any other charge. The valence-band top is the perfect cell's highest level, moved by r²SCAN's step from its k-point to the true top, and the gap of 5.3 eV is HSE06's by our DFT code.", "Its levels in HSE06 aren't settled, since the study in r²SCAN, with self-interaction taken out, traps a hole on it, and the hybrid binds it less than that study does, and by under 0.6 eV if at all, on a structure from that study.", "Counting from the valence-band top, the study from r²SCAN's energies, in the same gap, has (+1/0) at 0.80 eV. That study's energy at a charge of +1 isn't plain r²SCAN's, whose self-interaction tends to spread a carrier. The trapped hole's energy is taken from its orbital, as calculated in the same structure without that carrier.", "These further numbers aren't settled. By HSE06's own states, at +1 and 0, (+1/0) lies 0.42 eV above the valence-band top."]}, "run_times": {"this_property": ["Our DFT code, r²SCAN single point (80 atoms, 3×3×3 k-mesh): 10 s on 16 vCPUs (AMD EPYC).", "Our DFT code, HSE06 single point (80 atoms, 2×2×2 k-mesh): 2.6 min on 32 vCPUs (AMD EPYC).", "Our DFT code, r²SCAN single point with band energies (80 atoms, 3×3×3 k-mesh, bands at 4 k-points): 16 s on 16 vCPUs (AMD EPYC).", "Our DFT code, r²SCAN DFPT Γ-point phonons, permittivity and Born charges with their ground state (80 atoms, 3×3×3 k-mesh, further k-points of its own for the field's response): 7.0 min on 16 vCPUs (AMD EPYC).", "pydefect, finite-size charge corrections, 18 runs: 2 to 4 s each on 4 vCPUs (AMD EPYC), summing to 42 s.", "Its runs, timed or not, include those on the perfect crystal, and the semilocal search for the defect's structures."]}}